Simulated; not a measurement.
{"formula": "SiSeS", "space_group": "P2_1/c", "property": "relaxed structure and formation energy", "method": {"name": "r²SCAN+rVV10", "program": "dft", "known_error": "On layered crystals in our tests, it missed measured formation enthalpies by 0.08 eV per atom and volumes by 1.9% on average. Its competing phases and elements may have used one too. Put on one zero, their energies agreed within 0.13 meV per atom in nine of ten, but about one magnetic run in fifty ended in another state."}, "notes": ["The hull is built from a list of measured and predicted phases of these elements, in the same method. Most of those were relaxed by a learned potential and then loosely by DFT, which in a few left the potential's cell as it was.", "The formation energy is relative to diamond Si, trigonal Se and orthorhombic S₈.", "The gap in r²SCAN+rVV10 is typically 20 to 30% too narrow, by our tests."], "values": {"formation_energy_eV_per_atom": -0.623, "energy_above_hull_meV_per_atom": 5, "cohesive_energy_eV_per_atom": 4.15, "band_gap_eV": 3.07, "gap_is_direct": false, "least_direct_gap_eV": 3.09, "density_g_per_cm3": 3.08, "volume_Å3_per_atom": 25.01, "magnetic_order": "none", "dimensions_of_bonding": 2, "is_polar": false, "nearest_neighbours_Å": {"Si–S": 2.14, "Si–Se": 2.27}, "neighbours": {"Si": "2 S at 2.14 Å and 2 Se at 2.27 and 2.28 Å [SiS₂Se₂ tetrahedron, angles 99 to 117°]", "Se": "2 Si at 2.27 and 2.28 Å (104° apart)", "S": "2 Si at 2.14 Å (81° apart)"}, "shortest_distances_of_other_pairs_Å": {"Si–Si": 2.77}, "lowest_mixture_of_other_formulas": [{"formula": "SiS2", "space_group": "P2_1/c", "share_of_atoms": 0.5, "formation_energy_eV_per_atom": -0.753, "structure_is_from": "the Materials Project"}, {"formula": "SiSe2", "space_group": "P2_1/c", "share_of_atoms": 0.5, "formation_energy_eV_per_atom": -0.504, "structure_is_by_analogy": true}], "energy_above_that_mixture_meV_per_atom": 5}, "measured": ["Measured on SiSSe (phase not stated): density 2.63 g/cm³ (orthorhombic, shock-synthesised).", "Measured on SiSSe (phase not stated): density 2.67 g/cm³ (orthorhombic, shock-synthesised, X-ray density)."], "structure": {"cell": {"a": 6.657, "b": 7.685, "c": 6.173, "beta": 108.12}, "sites": [["Si", "4e", 0.1267, 0.1316, 0.1242], ["Se", "4e", 0.2684, 0.129, 0.5122], ["S", "4e", 0.2099, 0.6148, 0.5143]], "relaxed_in": "r²SCAN+rVV10", "before_relaxation": {"source": "a calculated one, made by putting other elements into a structure from the Materials Project or the Crystallography Open Database and relaxing it with the learned potential PET-OMat", "space_group": "P2_1/c", "cell": {"a": 7.27, "b": 8.276, "c": 6.261, "beta": 103.38}, "sites": [["Si", "4e", 0.1073, 0.1311, 0.0999], ["Se", "4e", 0.234, 0.144, 0.4735], ["S", "4e", 0.1939, 0.6027, 0.5066]]}}, "notes_on_the_results": {"notes": ["DFT reaches this structure both by itself and after a learned potential has taken the relaxation's first steps. No distortion of lower symmetry was looked for, except any that an order of spins or orbitals brings, so the crystal may be unstable against one.", "Through its 2 Se and 2 S, Si shares an edge with 1 Si, and corners with 2 Si (Si–Se–Si 104°).", "The strongest bonds, judged by their lengths, form layers, and the shortest contact between those is Se–Se at 3.71 Å.", "The SiS₂ in the mixture lies 7 meV per atom below a measured form, which is in space group Ibam (COD 1010272).", "The SiSe₂ in the mixture lies 15 meV per atom below a measured form, which is in space group Ibam (COD 2107125).", "Another structure of this formula, one from OQMD in space group C2/m, whose strongest bonds, judged by their lengths, form chains, lies 9 meV per atom above the crystal.", "No moments survive from a start with parallel spins.", "The band gap is indirect, from a point near k = (0.16, 0.35, −0.26) to Γ. The least direct gap lies at Γ. Here k is in the reciprocal axes of the conventional cell."]}, "run_times": {"relaxation_and_ground_state": ["r²SCAN+rVV10 single point, 2 runs (12 atoms, 36 k-points, spin-polarised): 12 to 15 s each on 4 vCPUs (AMD EPYC).", "r²SCAN+rVV10 relaxation, 4 runs (12 atoms): from 7 s (24 k-points, 5 steps) to 15 s (36 k-points, 10 steps) on 16 vCPUs (AMD EPYC), summing to 39 s.", "r²SCAN+rVV10 single point with band energies, 2 runs (12 atoms, 36 k-points): 6 s (bands at 47 k-points) and 8 s (bands at 99 k-points) on 16 vCPUs (AMD EPYC).", "r²SCAN+rVV10 single point with band energies (12 atoms, 36 k-points, bands at 15 k-points): 14 s on 4 vCPUs (AMD EPYC).", "Together these used 17 vCPU-minutes."]}}